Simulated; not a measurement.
{"formula": "Yb2ScNbO6", "space_group": "Fm-3m", "property": "orbital make-up of the electronic states", "method": {"name": "r²SCAN, with Löwdin's projections of the states", "program": "our DFT code", "known_error": "In our tests on 61 crystals, our DFT code and VASP agreed within 0.05 eV on a centre and 1 point on a share nine times in ten, but another choice of orbitals often changes a share by 10 to 60% of itself, and typically moves a centre by 0.1 eV, or by 0.3 for an early metal's d and 0.7 for a metal's p."}, "notes": ["Our DFT code projects the states on free atoms' orbitals, made orthogonal by Löwdin's method, and our own script averages over energy, so counts and shares are approximate.", "A shell's centre is the mean energy of the middle 80% of its filled states, over all its element's atoms, and its marks are the means around their 10% and 90% points. Its count includes its share of the bonds, so a formally empty shell has one too.", "What a shell has below the lowest energy that is counted, as in the 2s bands of N, O and F, is left out, so its count can be short.", "Energies are from the valence-band top, and states are counted down to −12 eV. A shell may have gaps between its marks, so its centre is a mean and needn't be a level. Weight in a distant band can pull a mark far out, and the centre too.", "The shares of the highest filled and the lowest empty state are means over any states that are degenerate with them. Those within 0.3 eV can differ, since a flatter band nearby can outweigh that state.", "The rest of the states lies in shells that aren't named, such as most elements' outer s, or in no orbital, as between the atoms. Most metals' empty p shells aren't projected on, so their neighbours' counts and shares take in part of that weight.", "The d shells of Yb and Sc are wide enough to take in part of the neighbours' states, so their weight in the filled states can be too high.", "These states are calculated without spin–orbit coupling, which would split Yb 4f, and could mix or swap the make-up of the band edges.", "The remaining notes are on the crystal's structure and ground state.", "r²SCAN binds trivalent Yb too weakly, by about 0.6 eV for each Yb atom beyond its usual error, and divalent YbCl₂ by 0.4, in our tests against measurement.", "r²SCAN puts ytterbium's filled 4f states too high, so the real gap may be much wider than r²SCAN's.", "With spin–orbit coupling a gap in r²SCAN is usually too narrow, so it needn't be nearer the real one than the gap without."], "values": {"filled_shells": {"Yb 5d": {"electrons_per_atom": 0.7, "centre_eV": -5.69, "lower_mark_eV": -7.4, "upper_mark_eV": -4.0}, "Yb 4f": {"electrons_per_atom": 13.9, "centre_eV": -0.06, "lower_mark_eV": -0.1, "upper_mark_eV": 0.0}, "Sc 3d": {"electrons_per_atom": 1.3, "centre_eV": -6.05, "lower_mark_eV": -7.5, "upper_mark_eV": -4.0}, "Nb 4d": {"electrons_per_atom": 2.6, "centre_eV": -7.02, "lower_mark_eV": -7.6, "upper_mark_eV": -4.5}, "O 2p": {"electrons_per_atom": 4.9, "centre_eV": -5.37, "lower_mark_eV": -7.3, "upper_mark_eV": -3.8}}, "shares_within_0.3_eV_of_the_valence_band_top_percent": {"Yb 4f": 99}, "shares_within_0.3_eV_of_the_conduction_band_bottom_percent": {"Nb 4d": 49, "Sc 3d": 23, "Yb 4f": 11, "Yb 5d": 8, "O 2p": 7, "the rest": 2}, "shares_of_the_highest_filled_state_percent": {"Yb 4f": 99, "O 2p": 1}, "shares_of_the_lowest_empty_state_percent": {"Nb 4d": 49, "Sc 3d": 27, "Yb 5d": 9, "Yb 4f": 7, "O 2p": 6, "the rest": 2}}, "structure": {"cell": {"a": 8.001}, "sites": [["Yb", "8c", 0.25, 0.25, 0.25], ["Sc", "4a", 0, 0, 0], ["Nb", "4b", 0.5, 0.5, 0.5], ["O", "24e", 0.2543, 0, 0]], "relaxed_in": "r²SCAN", "starting_structure": "a calculated one from the Alexandria database"}, "ground_state": {"method": "r²SCAN", "program": "our DFT code", "energy_above_hull_meV_per_atom": 218, "magnetic_order": "none"}, "notes_on_the_results": {"notes": ["The remaining notes are on the crystal's structure and ground state.", "Another structure of this formula, one built by analogy with a form of Ca₂ScNbO₆, in space group P2_1/c, lies 197 meV per atom below the crystal.", "Spin–orbit coupling takes the ground state's density of states at the Fermi level from 0.00 to 2.30 per eV per atom."]}, "run_times": {"this_property": ["Our DFT code, r²SCAN single point with density of states (10 atoms, 7×7×7 k-mesh, 12×12×12 k-mesh for the density of states): 8 s on 16 vCPUs (Intel Xeon)."]}}